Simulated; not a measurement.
{"formula": "Cu2GeSe3", "space_group": "Cc", "property": "surface energy and work function", "of": {"face": "(1 1 0)", "terminations": ["Se, with Cu at 0.72 Å and Se at 0.90 Å beneath it as cut", "Cu, with Se at 0.60 Å and Cu at 0.95 Å beneath it as cut"]}, "method": {"name": "r²SCAN on a slab", "program": "dft", "known_error": "In our r²SCAN tests, work functions were 0.2 eV too low on average and up to 0.7 (37 faces of 16 crystals), and five elements' mean surface energies within 21% of measurement; compounds' are untested."}, "notes": ["The surface stress is rough: in our test on one face of a metal, it went from 0.8 to 1.9 N/m with the mesh and the thickness.", "The cut breaks 10.9 Cu–Se (2.39 to 2.43 Å) bonds per nm², for the two new faces together.", "The slab's two sides differ, so its energy and stress are their means, and any pair of numbers is in the order of the terminations.", "The slab is bare and stoichiometric. A learned potential (PET-OMat) chose its cut and starting positions, from which r²SCAN relaxed it, with its middle held. A reconstruction may have been missed, and no other thickness was tried.", "The remaining notes are on the crystal's structure and ground state.", "r²SCAN puts Cu's and Ag's filled d levels too high, so such a compound's gap is typically 0.6 to 1.1 eV too narrow, and can close."], "caution": "Some of these results are doubtful; see the notes after them.", "structure": {"cell": {"a": 6.784, "b": 11.822, "c": 6.826, "beta": 109.16}, "sites": [["Cu", "4a", 0, 0.0842, 0], ["Cu", "4a", 0.0117, 0.2521, 0.5025], ["Ge", "4a", 0.0228, 0.4129, 0.0196], ["Se", "4a", 0.3798, 0.0847, 0.1314], ["Se", "4a", 0.3851, 0.2498, 0.6321], ["Se", "4a", 0.3931, 0.4151, 0.1281]], "relaxed_in": "r²SCAN", "starting_structure": "a measured one from the Crystallography Open Database", "slab": {"atoms": 24, "thickness_A": 11.3, "surface_cell": {"a": 6.81, "b": 6.83, "gamma": 80.6}}}, "values": {"mean_surface_energy_J_per_m2": 0.41, "work_function_eV": [5.46, 4.01], "mean_tensile_surface_stress_averaged_over_directions_N_per_m": 0.0, "outer_atoms_move_out_from_slab_middle_A": [{"Se": 0.01}, {"Cu": -0.76}]}, "ground_state": {"method": "r²SCAN", "program": "dft", "energy_above_hull_meV_per_atom": 12, "magnetic_order": "none"}, "notes_on_the_results": {"notes": ["Relaxing moves Cu atoms by up to 1.1 Å, so the values are of a face that has rearranged, and may no longer end as it was cut.", "The slab has a gap of 0.12 eV, at whose middle the Fermi level is taken.", "Another cut of this face gives 0.38 J/m², as the mean of its two sides."]}, "run_times": {"this_property": ["The learned potential PET-OMat, first guess at the structure, which DFT may not use (12 atoms): 7 s on 4 vCPUs (Intel Xeon).", "The learned potential PET-OMat, screening and relaxations of candidate slabs, 3 runs (at most 112 atoms): from 47 s (1 face) to 5.4 min (15 faces) on 16 vCPUs, summing to 7.2 min.", "r²SCAN relaxation in a fixed cell, 5 runs (cell with vacuum): from 80 s (24 atoms, 36 k-points, 5 steps) to 3.1 min (48 atoms, 18 k-points, 6 steps) on 16 vCPUs, summing to 11 min.", "r²SCAN single point, 9 runs: from 50 s (12 atoms, 704 k-points) to 2.0 min (24 atoms, 384 k-points) on 16 vCPUs (AMD EPYC), summing to 13 min.", "r²SCAN single point with band energies, 3 runs (cell with vacuum): from 99 s (24 atoms, 64 k-points, bands at 20 k-points) to 4.7 min (48 atoms, 32 k-points, bands at 17 k-points) on 16 vCPUs, summing to 8.1 min.", "Together these used 10 vCPU-hours.", "These runs were for 5 cuts of its faces together."]}}